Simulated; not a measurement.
{"formula": "SrPtTeO6", "space_group": "P312", "property": "effective masses", "method": {"name": "r²SCAN without spin–orbit coupling or phonons, as the bare bands' conductivity masses, averaged over each edge's carriers at 300 K", "program": "The DFT code and BoltzTraP2 26.3.1"}, "notes": ["A carrier's mass is the harmonic mean over directions.", "The distance to the next band is the least at one k-point, among the states within 0.1 eV of the edge.", "Spin–orbit coupling on its heavy atoms can change the masses markedly.", "Coordinates of k are in the reciprocal axes of the conventional cell.", "The remaining notes are on the crystal's structure and ground state.", "In our tests on compounds of Rh, Ir, Pd, Pt or Au with oxygen or a halogen, the gap in r²SCAN was typically 30 to 50% narrower than HSE06's, which may itself be too wide."], "caution": "Some of these results are doubtful; see the notes after them.", "values": {"electron_mass_mₑ": 2.9, "electron_masses_by_direction_mₑ": {"in the ab plane": 2.2, "along c": 8.8}, "electron_density_of_states_mass_mₑ": 5.2, "effective_density_of_conduction_states_at_300_K_per_cm3": 3e+20, "conduction_bottom_at": "near k = (0.66, −0.33, 0.22)", "distance_to_the_next_conduction_band_eV": 0.43, "hole_mass_mₑ": 5.5, "hole_masses_by_direction_mₑ": {"in the ab plane": 6.5, "along c": 4.1}, "hole_density_of_states_mass_mₑ": 8.8, "effective_density_of_valence_states_at_300_K_per_cm3": 6.6e+20, "valence_top_at": "M", "distance_to_the_next_valence_band_eV": 0.1}, "structure": {"cell": {"a": 5.232, "c": 5.404}, "sites": [["Sr", "1a", 0, 0, 0], ["Pt", "1d", "1/3", "2/3", 0.5], ["Te", "1f", "2/3", "1/3", 0.5], ["O", "6l", 0.3734, 0.01, 0.6998]], "relaxed_in": "r²SCAN", "starting_structure": "a calculated one, made by putting other elements into a structure from the Materials Project or the Crystallography Open Database and relaxing it with the learned potential PET-OMat"}, "ground_state": {"method": "r²SCAN", "program": "dft", "energy_above_hull_meV_per_atom": 0, "magnetic_order": "none"}, "notes_on_the_results": {"on_the_method": {"known_error": "We have no test on bands as narrow as its holes', whose masses depend strongly on the functional, and whose real carriers often hop as small polarons."}}, "run_times": {"this_property": ["r²SCAN single point with band energies, 3 runs (9 atoms, 81 k-points): from 10 s (bands at 7 k-points) to 17 s (bands at 65 k-points) on 4 vCPUs (AMD EPYC), summing to 37 s.", "r²SCAN single point with band energies, 3 runs (9 atoms, 81 k-points): from 13 s (bands at 320 k-points) to 15 s (bands at 260 k-points) on 16 vCPUs (AMD EPYC), summing to 41 s.", "BoltzTraP2, band interpolation and Boltzmann transport (9 atoms, 5 bands, 292 irreducible k-points): 10 s on 4 vCPUs (Intel Xeon).", "Together these used 14 vCPU-minutes."]}}